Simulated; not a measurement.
{"formula": "Ca2Ni2Ge3", "space_group": "Cmcm", "property": "electric field gradients and quadrupole couplings", "method": {"name": "r²SCAN", "program": "our DFT code", "known_error": "In our tests on 74 crystals, 83 quadrupole couplings of various elements lay typically 10% from the measured ones, and within 25% four times in five, though small ones can be far off."}, "notes": ["The gradients are for atoms at rest. Vzz is the tensor's principal value of largest size. A coupling is the size of eQVzz/h, for the isotope's tabulated quadrupole moment Q (Stone, IAEA, INDC(NDS)-0833, 2021). A site's number counts its element's sites in the structure's order.", "The gradient at Ni is less sure than the known error says. In our repeats of gradients over 0.3 × 10²¹ V/m² that passed our other checks, our DFT code's and VASP's sizes differed by over a quarter at 17 of 48 sites of Ni and 12 of 44 of Ir, against 4% of all others."], "caution": "Some of these results are doubtful; see the notes after them.", "values": {"sites": {"Ca1": {"Vzz_1e21_V_per_m2": -0.62, "asymmetry": 0.91, "Vzz_axis": "along c", "isotope": "43Ca", "quadrupole_coupling_size_MHz": 0.616, "highest_NQR_line_MHz": 0.12}, "Ca2": {"Vzz_1e21_V_per_m2": 1.04, "asymmetry": 0.03, "Vzz_axis": "along c", "isotope": "43Ca", "quadrupole_coupling_size_MHz": 1.02, "highest_NQR_line_MHz": 0.219}, "Ni": {"Vzz_1e21_V_per_m2": -2.52, "asymmetry": 0.21, "isotope": "61Ni", "quadrupole_coupling_size_MHz": 9.86, "highest_NQR_line_MHz": 4.97}, "Ge1": {"Vzz_1e21_V_per_m2": 5.12, "asymmetry": 0.42, "isotope": "73Ge", "quadrupole_coupling_size_MHz": 24.2, "highest_NQR_line_MHz": 3.98}, "Ge2": {"Vzz_1e21_V_per_m2": 3.97, "asymmetry": 0.63, "isotope": "73Ge", "quadrupole_coupling_size_MHz": 18.8, "highest_NQR_line_MHz": 3.03}}}, "structure": {"cell": {"a": 4.194, "b": 17.524, "c": 6.811}, "sites": [["Ca", "4c", 0, 0.0579, 0.25], ["Ca", "4c", 0, 0.8411, 0.25], ["Ni", "8f", 0, 0.3041, 0.5582], ["Ge", "4c", 0, 0.2273, 0.25], ["Ge", "8f", 0, 0.4348, 0.0677]], "relaxed_in": "r²SCAN", "starting_structure": "a calculated one from the Alexandria database"}, "ground_state": {"method": "r²SCAN", "program": "our DFT code", "energy_above_hull_meV_per_atom": 100, "magnetic_order": "none"}, "notes_on_the_results": {"notes": ["At Ni, Ge1 and Ge2, a coarser mesh of k-points may change the gradient by up to a quarter, or by 0.04 × 10²¹ V/m² where it is small.", "Where the asymmetry is near 1, Vzz's sign and axis say little."]}, "run_times": {"this_property": ["Our DFT code, r²SCAN single point with electric field gradients, 2 runs (14 atoms): 10 s (360 k-points) and 23 s (750 k-points) on 16 vCPUs."]}}